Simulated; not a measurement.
{"fragment": "W(CH2)(CH3)", "formula": "WC2H5", "face": "tetragonal WSi₂(112)", "about": "Part of a network of reactions for the thermal atomic layer deposition of WSi2 on itself. The slab was cut from the crystal at rev-vdW-DF2's lattice (a = 3.226, c = 7.858 Å), and is 8.4 Å thick, with its lowest 57% of atoms held and Si outermost. In rev-vdW-DF2 it had the lowest surface energy of 19 endings of 9 low-index faces that aren't polar, each in its smallest cell, at chemical potentials midway between those of the film's equilibria with its two neighbouring solids. In rev-vdW-DF2's tests of this slab with Cl, CO and an adatom, a finer k-mesh than the energies' moved an energy of adsorption by up to 0.005 eV (0.3%), a wider cell (where the site was the same) by 0.04 eV (2.4%), and more held layers by 0.09 eV (5.5%), where the percentages are of those energies' mean size. Its outer atoms shift off their symmetric places, in patterns that lie within 0.02 eV a cell of one another. The film is taken to be this form of the crystal, though it may grow in another, or be amorphous.", "method": "Plane-wave PAW DFT. rev-vdW-DF2 made the structures and vibrations, from starts that learned potentials proposed, and r²SCAN+rVV10, optB88-vdW and RPBE are single points on those structures. optB88-vdW is close kin to rev-vdW-DF2, so their agreement shows little, and RPBE has no dispersion, so it binds large fragments too weakly. A star marks what is adsorbed. Each fragment is alone in its cell on a clean face, where a film that grows is crowded and rough. Energies are electronic, with no zero-point energy unless they say so. The slab is W24Si60, with its lowest 48 atoms held, in a cell of 1.24 nm² by 25 Å, with a dipole correction. Its k-mesh is 2×2 shifted for structures and 3×3 for energies, which are extrapolated from a Gaussian smearing of 0.2 eV. Each energy had a search for lower electronic states. rev-vdW-DF2's also tested for a magnet, and the other methods have spin only where it found one. Free molecules and solids were relaxed in rev-vdW-DF2 too, in cells and meshes of their own, and each method has one cutoff for them and the slab. Atoms count as bonded within 1.22 times the sum of their covalent radii plus 0.1 Å, and hollows of different stacking aren't told apart. Wavenumbers are with the slab held still, so by the reduced mass the stretch of a bond to one of its atoms is too low, by up to about half where that atom is much the lighter.", "search": "The learned potential PET-MAD relaxed 112 starts, which were made by docking it at random sites. It then tried 64 changes to the lowest. Another learned potential relaxed 144 more starts. DFT relaxed 3 of the proposed structures.", "known_errors": ["Against 9 binding energies of H, O and small molecules on Ru, Rh and Ir, derived from measurements, the mean absolute error was 0.33 eV (29% of the mean size) in rev-vdW-DF2, 0.49 (43%) in r²SCAN+rVV10, 0.33 (29%) in optB88-vdW and 0.29 (25%) in RPBE. In rev-vdW-DF2, all of them were too strong. RPBE's error is mostly that of NH₃ and two alkanes, which it binds too weakly or not at all. In rev-vdW-DF2, 7 differences between them of over 0.2 eV (0.61 on average) were 25% off, and 100% had the right sign. So rev-vdW-DF2 missed our pass mark (0.2 eV and 25%, with differences under 50% off and 85% right in sign). Trends between faces are barely tested. No measured case had a halogen, a precursor or a large ligand, or was on Mo or a compound.", "In all 26 whole reactions that were checked against tabulated enthalpies (of metal halides, carbonyls and RuO₄), all four methods put the way from the gaseous precursor to the film too far uphill, by a mean 1.6 to 1.9 eV a molecule (47% to 57% of the mean size). Their spread doesn't show this error, and how it's shared among the steps is unknown.", "A random 75 early fragments were searched again, about three times as hard and from another seed. In rev-vdW-DF2 that found a state over 0.1 eV lower (3% of a mean formation energy) in 6 of them, by at most 0.8 eV. The larger ones among them had had about 50 to 65 starts on PET-MAD, where later ones have 112."], "first_starts_that_became_something_else_on_PET-MAD": {"W(CH2)* + CH3*": 8, "WH(CH2)2*": 1, "W(CH3)* + CH2*": 1}, "formation_energy_eV": {"reaction": "W(solid) + 2 CH4(g) → W(CH2)(CH3)* + 1.5 H2(g)", "rev-vdW-DF2": 1.4, "r²SCAN+rVV10": 1.32, "optB88-vdW": 1.36, "RPBE": 1.91, "range": "0.59 eV, 39% of their mean size (0.08 eV without RPBE)", "signs": "agree"}, "in_rev-vdW-DF2": {"bonded": "W to 5 Si and 2 W; C to 1 Si", "bonds_to_the_slab_Å": {"W1–Si(s)": [2.53, 2.55, 2.59, 2.62, 2.81], "W1–W(s)": [3.16, 3.4], "C2–Si(s)": [1.87]}, "own_bonds_Å": {"W1–C2": 2.13, "C2–H3": 1.1, "C2–H4": 1.1, "W1–C5": 2.13, "C5–H6": 1.11, "C5–H7": 1.1, "C5–H8": 1.11}, "bader_charge_e": -0.57, "bader_charges_e": {"W1": 0.84, "C2": -1.1, "H3": 0.03, "H4": 0.03, "C5": -0.39, "H6": 0.01, "H7": 0.01, "H8": -0.0}, "work_function_eV": {"clean": 4.63, "with_it": 4.34}, "d_band_centre_of_the_bonded_atoms_when_clean_eV": -0.31, "largest_move_of_a_slab_atom_Å": 0.2, "poses_and_their_eV_above_it_on_the_structures_mesh": [["W to 5 Si and 2 W; C to 1 Si", 0.0], ["W to 5 Si and 2 W; C to 1 Si (×2)", 0.73]], "structure_Å": "W1 0.00 0.00 0.81; C2 0.67 -1.78 1.78; H3 1.60 -1.62 2.37; H4 -0.11 -2.31 2.35; C5 -0.20 1.29 2.48; H6 -0.89 0.82 3.21; H7 -0.47 2.35 2.37; H8 0.83 1.24 2.90; Si(s) -0.09 0.10 -1.78; W(s) -0.87 2.58 -1.23; W(s) 2.35 -0.67 -1.20; Si(s) -1.66 -1.57 -0.48; Si(s) 1.49 1.67 -0.36; Si(s) -2.27 0.85 0.00; Si(s) 1.06 -2.50 0.10"}, "run_times": ["a search for a fragment's poses with the learned potential PET-MAD (92 atoms): 647 s on 16 vCPUs (Intel Xeon).", "relaxations with a learned potential, and not DFT (92 atoms): 30 s on one shared H100.", "rev-vdW-DF2 relaxation of a slab, 4 runs (84 to 92 atoms): 26 to 179 s each on 16 vCPUs (AMD EPYC).", "rev-vdW-DF2 single point on a slab, with a search for lower electronic states, 3 runs (84 to 92 atoms): 16 to 341 s each on 16 vCPUs (AMD EPYC).", "r²SCAN+rVV10 single point on a slab, with a search for lower electronic states, 2 runs (84 to 92 atoms): 82 to 188 s each on 16 vCPUs (AMD EPYC).", "optB88-vdW single point on a slab, with a search for lower electronic states, 2 runs (84 to 92 atoms): 29 to 62 s each on 16 vCPUs (AMD EPYC).", "RPBE single point on a slab, with a search for lower electronic states, 2 runs (84 to 92 atoms): 19 to 38 s each on 16 vCPUs (AMD EPYC).", "rev-vdW-DF2 force constants of an adsorbate by finite differences in the DFT code, 2 runs (92 atoms): 320 to 421 s each on 16 vCPUs (AMD EPYC)."]}